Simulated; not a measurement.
{"formula": "LaScGa4", "space_group": "P6/mmm", "property": "Bader charges", "method": {"name": "r²SCAN, with Bader's analysis of the density", "program": "our DFT code", "known_error": "In our tests on over 100 crystals, our DFT code's and VASP's mean charges of an element differed by 0.01 e in the median, and by about 0.3 e at most, in perchlorates, where our DFT code's match a calculation with all the electrons."}, "notes": ["A Bader charge is not an oxidation state: in a salt it's usually smaller, and in an alloy it also counts how the atoms share the space.", "Our own script averages the atoms' charges, and gives any maximum of the density on a bond between two like atoms of a non-metal or metalloid to those atoms.", "Electrons between the atoms, as in an electride, count as an atom's unless the density has a maximum there."], "caution": "The crystal's structure or ground state is in some doubt; see the notes after the results.", "structure": {"cell": {"a": 4.363, "c": 7.384}, "sites": [["La", "1a", 0, 0, 0], ["Sc", "1b", 0, 0, 0.5], ["Ga", "4h", "1/3", "2/3", 0.2854]], "relaxed_in": "r²SCAN", "starting_structure": "a calculated one from the Alexandria database"}, "values": {"mean_charges_e": {"La": 1.3, "Sc": 1.41, "Ga": -0.68}, "mean_basin_volumes_Å3": {"La": 23.9, "Sc": 12.3, "Ga": 21.4}}, "ground_state": {"method": "r²SCAN", "program": "our DFT code", "energy_above_hull_meV_per_atom": 49, "magnetic_order": "none"}, "notes_on_the_results": {"notes": ["The remaining notes are on the crystal's structure and ground state.", "Started from a learned potential's guess instead, DFT relaxes the crystal into another form, with space group P6/mmm and 21.09 Å³ per atom, which is 18 meV per atom lower, and which the energy above the hull doesn't count."]}, "run_times": {"this_property": ["Our DFT code, r²SCAN single point with Bader charges (6 atoms, 1,008 k-points): 15 s on 4 vCPUs (AMD EPYC)."]}}